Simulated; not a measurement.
{"formula": "Tl2AgNbS4", "space_group": "Fddd", "property": "band gap", "method": {"name": "HSE06, without phonons or spin–orbit coupling, but for the values that name the coupling", "program": "dft", "known_error": "In our tests on nine compounds of Cu with an early transition metal, HSE06 was usually too wide, by 0.3 eV on average, and in two such oxides of Ag it was within 0.25."}, "notes": ["HSE06's band edges were sought on its k-mesh, at points where the ground state's bands lie at or near their edges, and where its own levels pointed to a narrower gap. So a place that symmetry doesn't fix is usually taken from those bands, and is only rough.", "The change that spin–orbit coupling makes to the gap is from HSE06 made self-consistent with it.", "Coordinates of k are in the reciprocal axes of the conventional cell."], "values": {"band_gap_eV": 2.6, "gap_type": "indirect, but nearly direct", "valence_top_at": "near k = (0.27, 0, 0)", "conduction_bottom_at": "near k = (0.2, 0, 0)", "least_direct_gap_eV": 2.62, "least_direct_gap_at": "near k = (0.24, 0, 0)", "band_gap_with_spin_orbit_eV": 2.53, "least_direct_gap_with_spin_orbit_eV": 2.55}, "structure": {"origin_choice": 2, "cell": {"a": 5.909, "b": 13.043, "c": 22.056}, "sites": [["Tl", "16g", 0.125, 0.125, 0.4464], ["Ag", "8a", 0.125, 0.125, 0.125], ["Nb", "8b", 0.125, 0.125, 0.625], ["S", "32h", 0.0884, 0.2715, 0.9363]], "relaxed_in": "r²SCAN+rVV10", "starting_structure": "a calculated one, made by putting other elements into a structure from the Materials Project or the Crystallography Open Database and relaxing it with the learned potential PET-OMat"}, "ground_state": {"method": "r²SCAN+rVV10", "program": "dft", "energy_above_hull_meV_per_atom": 11, "band_gap_eV": 2.06, "band_gap_with_spin_orbit_eV": 2.0, "magnetic_order": "none"}, "notes_on_the_results": {"notes": ["At their nearest, the two edges' k-points lie 0.07 Å⁻¹ apart.", "The remaining notes are on the crystal's structure and ground state.", "The crystal lies 11 meV per atom above another structure of this formula, one built by analogy with a form of Tl₂AgTaS₄, in space group P2_1/c."]}, "run_times": {"this_property": ["HSE06 single point with band energies (16 atoms, 24 k-points, bands at 5 k-points): 53 s on 16 vCPUs (Intel Xeon).", "HSE06 single point with band energies (16 atoms, 12 k-points, bands at 3 k-points): 16 s on 16 vCPUs (AMD EPYC).", "HSE06+SOC single point with band energies (16 atoms, 12 k-points, bands at 3 k-points): 2.8 min on 32 vCPUs (Intel Xeon).", "Together these used 1.8 vCPU-hours."]}}